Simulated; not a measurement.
{"formula": "La2Co3Sn5", "space_group": "Ibam", "property": "Mössbauer parameters", "of": {"nucleus": "119Sn"}, "method": {"name": "r²SCAN", "program": "dft", "known_error": "In our tests its isomer shifts missed 27 measured ones by 0.12 mm/s on average, and its splittings were typically a quarter off, and too large for tin(II)."}, "notes": ["The parameters are for atoms at rest. Velocities are for the γ ray of 23.87 keV. The splitting has the sign of eQVzz, for the excited level's tabulated quadrupole moment Q of −132 mb (Stone, IAEA, INDC(NDS)-0833, 2021). A site's number counts its element's sites in the structure's order.", "The hyperfine field rests on the calculated magnetic order, leaves out its orbital and dipolar parts, and isn't given as a value. At Sb in Pd₂MnSb it was 15% too large (Phys. Rev. C 13, OSTI 7362589).", "The isomer shift is against CaSnO₃ or SnO₂, from the density at the nucleus by a straight line that is fitted to the measured shifts of 27 sites. How well it ranks similar crystals hasn't been tested.", "Spin–orbit coupling is left out, which can move the gradients at and beside Sn. In our tests it moved some heavy elements' by next to nothing, and Bi's in Bi₂Se₃ by over half.", "The gradients are those of the magnetic state, whose order, uneven filling of the orbitals or slight distortion can give a site a gradient or an asymmetry that the structure's symmetry forbids.", "Where the asymmetry is near 1, the signs and Vzz's axis say little.", "The remaining notes are on the crystal's structure and ground state.", "r²SCAN puts the magnetic metals Cr, Fe and Co too low in energy beside many of their compounds, so one that has been made can seem unstable, most of all where that element is among its competing phases.", "r²SCAN can give a metal moments that are too large, or that the real one lacks, and can choose the wrong order."], "caution": "The crystal's structure or ground state is in some doubt; see the notes after the results.", "structure": {"cell": {"a": 10.66, "b": 12.883, "c": 6.399}, "sites": [["La", "8j", 0.2418, 0.3622, 0], ["Co", "4a", 0, 0, 0.25], ["Co", "8j", 0.1116, 0.6351, 0], ["Sn", "4b", 0.5, 0, 0.25], ["Sn", "8g", 0, 0.2427, 0.25], ["Sn", "8j", 0.16, 0.0951, 0]], "relaxed_in": "r²SCAN", "starting_structure": "a guess, made by putting other elements into a known structure and scaling its cell"}, "values": {"sites": {"Sn1": {"isomer_shift_mm_per_s": 1.83, "quadrupole_splitting_mm_per_s": -0.61, "Vzz_1e21_V_per_m2": 6.39, "asymmetry": 0.96, "Vzz_axis": "along c", "contact_hyperfine_field_T": null}, "Sn2": {"isomer_shift_mm_per_s": 1.92, "quadrupole_splitting_mm_per_s": 1.56, "Vzz_1e21_V_per_m2": -18.6, "asymmetry": 0.28, "Vzz_axis": "at 45° to its shortest bond (to Co)", "contact_hyperfine_field_T": null}, "Sn3": {"isomer_shift_mm_per_s": 1.9, "quadrupole_splitting_mm_per_s": 1.56, "Vzz_1e21_V_per_m2": -18.2, "asymmetry": 0.46, "Vzz_axis": "at 24° to its shortest bond (to Co)", "contact_hyperfine_field_T": null}}, "mean_isomer_shift_mm_per_s": 1.9}, "ground_state": {"method": "r²SCAN", "program": "dft", "energy_above_hull_meV_per_atom": 79, "magnetic_order": "antiferromagnetic", "kind_of_order_is_decided_in_this_method": false}, "notes_on_the_results": {"notes": ["At Sn1 the calculation gives a contact hyperfine field of size 5.8 T.", "At Sn2 the calculation gives a contact hyperfine field of size 11.6 T.", "At Sn3 the calculation gives a contact hyperfine field of size 0.2 T.", "By Löwdin's projections, Sn1's valence shell holds 1.44 s and 2.86 p electrons, of which the p orbital along the axis of Vzz holds 0.89 electrons, and the two across it 0.99 each on average; Sn2's valence shell holds 1.40 s and 2.83 p electrons, of which the p orbital along the axis of Vzz holds 1.07 electrons, and the two across it 0.88 each on average; Sn3's valence shell holds 1.41 s and 2.94 p electrons, of which the p orbital along the axis of Vzz holds 1.13 electrons, and the two across it 0.91 each on average. These counts move charge from anions to cations, so they compare only between sites with like neighbours, and to about 0.03 electron. In our tests such counts followed large changes of a gradient, but not always those of about 10%. In a few test crystals an s electron was worth about +3.6 mm/s of shift, and a p electron −0.4.", "The remaining notes are on the crystal's structure and ground state.", "The crystal's relaxation began in space group C2/c with 20 atoms in the primitive cell, and ended within 0.03 Å of the higher symmetry of space group Ibam.", "The magnetic order is undecided, since the lowest states are too close to rank with confidence.", "In its magnetic order, a distortion shifts atoms by up to 0.01 Å, which is averaged out in the structure that is given."]}, "run_times": {"this_property": ["r²SCAN single point with electric field gradients, 2 runs (40 atoms, spin-polarised): 8.7 min (60 k-points) and 20 min (120 k-points) on 16 vCPUs (Intel Xeon).", "r²SCAN single point (40 atoms, 112 k-points, spin-polarised): 21 min on 16 vCPUs (Intel Xeon).", "Together these used 13 vCPU-hours."]}}